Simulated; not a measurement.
{"formula": "BaSrAu", "space_group": "I4mm", "property": "one free layer's structure and bands, and the energy to peel it off the crystal", "method": {"name": "r²SCAN+rVV10", "program": "dft", "known_error": "Layers with moments or a Hubbard U are all but untested against measurement, and in our tests of r²SCAN+rVV10 on others its exfoliation energies lay within the wide scatter of measurements for three crystals and 35% under the one measurement for a fourth, and of gapless layers only graphene has been compared, whose work function it put 0.3 eV too low."}, "notes": ["The layer is polar, so its work functions are for its lower face and then its upper one, by the heights in its structure.", "The layer's values leave out spin–orbit coupling.", "r²SCAN can give a metal moments that the real one lacks, so the layer's may be false, and so may the bands that it has with them.", "The layer was relaxed with about 14 Å of vacuum between its images, keeping its symmetry, and wasn't tested for distortions or unstable vibrations. Its cell is converged to about 0.3% by its stress, with any steps made between relaxations in fixed cells.", "The space group and the ground state are the bulk crystal's, as are the sizes of the errors in the later notes, though their warnings about the method hold for the layer too."], "caution": "Some of these results are doubtful; see the notes after them.", "structure": {"free_layer": {"layer_group_in_its_standard_setting": "p4mm", "cell": {"a": 3.898, "b": 3.898, "gamma": 90.0}, "columns": ["element", "x", "y", "height_Å"], "atoms": [["Ba", 0.0, 0.0, -1.838], ["Sr", 0.0, 0.0, 1.838], ["Au", 0.5, 0.5, 0.094]], "relaxed_in": "r²SCAN+rVV10"}, "bulk_crystal": {"cell": {"a": 3.936, "c": 14.611}, "sites": [["Ba", "2a", 0, 0, 0], ["Sr", "2a", 0, 0, 0.251], ["Au", "2a", 0, 0, 0.6335]], "relaxed_in": "r²SCAN+rVV10", "starting_structure": "a calculated one from the Alexandria database"}}, "values": {"exfoliation_energy_meV_per_Å2": 52.3, "exfoliation_energy_meV_per_atom": 270, "layer_band_gap_eV": 0.0, "layer_states_at_fermi_level_per_eV_per_atom": 0.59, "layer_work_function_eV": [2.95, 3.1], "layer_step_in_vacuum_level_eV": 0.15, "layer_magnetic_order": "ferromagnetic", "layer_net_moment_μB_per_formula_unit": 0.59, "layer_thickness_between_outermost_nuclei_Å": 3.68, "layer_strain_when_freed_percent": -1.0, "layer_spacing_in_the_crystal_Å": 7.31, "shortest_contact_between_layers_Å": 4.58}, "ground_state": {"method": "r²SCAN+rVV10", "program": "dft", "energy_above_hull_meV_per_atom": 26, "magnetic_order": "none"}, "notes_on_the_results": {"notes": ["Those differ slightly, which adds to the error of any difference between the runs, and can by itself fail a check.", "Unlike the crystal, the free layer has moments, from a start with parallel spins, which alone was tried.", "The shortest contact between the crystal's layers is Ba–Sr, which may be partly a chemical bond, unlike those in the van der Waals crystals of our tests.", "The remaining notes are on the crystal's structure and ground state.", "Another structure of this formula, one built by analogy with a form of SrCaAu, in space group Pbca, lies 15 meV per atom below the crystal."]}, "run_times": {"this_property": ["r²SCAN+rVV10 single point (3 atoms, 1,764 k-points): 90 s on 4 vCPUs (Intel Xeon).", "r²SCAN+rVV10 single point (3 atoms, 1,764 k-points): 28 s on 16 vCPUs (AMD EPYC).", "r²SCAN+rVV10 single point, 4 runs (3 atoms, 196 k-points, cell with vacuum): from 26 s to 2.0 min (spin-polarised) on 4 vCPUs (Intel Xeon), summing to 5.9 min.", "r²SCAN+rVV10 relaxation in a fixed cell, 3 runs (3 atoms, 196 k-points, spin-polarised, cell with vacuum, 3 steps): 71 to 78 s each on 16 vCPUs (Intel Xeon), summing to 3.8 min.", "r²SCAN+rVV10 single point with band energies (3 atoms, 196 k-points, bands at 111 k-points, spin-polarised, cell with vacuum): 43 s on 16 vCPUs (Intel Xeon).", "Together these used 1.8 vCPU-hours."]}}